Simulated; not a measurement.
{"formula": "CaLa4Cu6S10", "space_group": "P-1", "property": "refractive index and optical absorption", "method": {"name": "r²SCAN by independent particles, moved to HSE06's gap, without excitons, local fields, phonons or spin–orbit coupling", "program": "dft", "known_error": "In our tests on 54 crystals with direct gaps over 1.2 eV, it missed the refractive index measured below the gap by 3% on average, while Abbe numbers were about a quarter too high, and absorption near the edge was often only half the measured."}, "notes": ["r²SCAN misplaces the f levels of La, so the transitions from or to them are unreliable.", "The onsets share the error of HSE06's gap. In our tests on 80 compounds of Cu or Ag, HSE06 missed the measured gap by 0.35 eV on average, and was usually too narrow.", "Coordinates of k are in the reciprocal axes of the conventional cell.", "The remaining notes are on the crystal's structure and ground state.", "r²SCAN puts Cu's and Ag's filled d levels too high, so such a compound's gap is typically 0.6 to 1.1 eV too narrow, and can close."], "structure": {"cell": {"a": 6.647, "b": 7.354, "c": 8.931, "alpha": 95.66, "beta": 105.8, "gamma": 90.33}, "sites": [["Ca", "1a", 0, 0, 0], ["La", "2i", 0.2265, 0.4273, 0.3314], ["La", "2i", 0.4354, 0.0902, 0.7446], ["Cu", "2i", 0.0607, 0.8335, 0.4505], ["Cu", "2i", 0.161, 0.3958, 0.9274], ["Cu", "2i", 0.2725, 0.6993, 0.8476], ["S", "2i", 0.0318, 0.9046, 0.7042], ["S", "2i", 0.1774, 0.407, 0.6723], ["S", "2i", 0.1942, 0.6781, 0.0864], ["S", "2i", 0.3786, 0.207, 0.0778], ["S", "2i", 0.4131, 0.7711, 0.4989]], "relaxed_in": "r²SCAN", "starting_structure": "a guess, made by putting other elements into another crystal's structure, and relaxing or resizing it with learned potentials"}, "values": {"refractive_index_at_long_wavelengths": 2.72, "electronic_permittivity": 7.38, "refractive_index_at_589_nm": 2.97, "refractive_index_at_589_nm_by_polarisation": {"at 31° from a": 2.89, "at 45° from b": 2.99, "at 46° from b": 3.03}, "birefringence_at_long_wavelengths": 0.092, "birefringence_at_589_nm": 0.135, "abbe_number": null, "onset_of_direct_absorption_at_1_per_μm_eV": 2.73, "onset_above_band_gap_eV": 0.27, "onset_of_direct_absorption_at_10_per_μm_eV": 3.02, "direct_absorption_at_589_nm_per_μm": 0, "efficiency_of_an_ideal_solar_cell_0.5_μm_thick_by_direct_absorption_percent": 7.3}, "ground_state": {"method": "r²SCAN", "program": "dft", "energy_above_hull_meV_per_atom": 4, "magnetic_order": "none"}, "notes_on_the_results": {"notes": ["Every transition is moved up by 0.73 eV, which makes the least direct gap 2.70 eV, as in HSE06. The band gap in HSE06 is 2.46 eV, and without phonons nothing is absorbed between the two.", "The transition across r²SCAN's least direct gap, at a point near k = (0.09, −0.03, 0.17), is weak: its Kane energy 2|p|²/m is 0.18 eV, as a mean over polarisations. The first transition at that point whose mean Kane energy is 1 eV or more lies 1.34 eV higher.", "Some polarisation reaches 1 per μm at 2.71 eV, and at 2.89 eV all of them do, a spread of 0.18 eV. The first polarisation lies at 38° from a and the last at 49° from a, 87° apart.", "Up to 10 eV, the mean ε₂, smoothed, has peaks of 9.3 at 3.9 eV and 8.0 at 7.2 eV.", "The mean index rises by 0.2784 from 656 to 486 nm, for an Abbe number of 7.1, which doesn't count, since the crystal absorbs at or near those wavelengths.", "Sunlight (AM1.5G) offers 6.7 mA/cm² above the band gap of 2.46 eV, of which a film 500 nm thick on a mirror, with no reflection at its front, absorbs 3.7 by direct transitions. With only the radiative loss of a perfect absorber with that gap, a film's efficiency would be 7.3%."]}, "run_times": {"this_property": ["HSE06 single point with band energies (21 atoms, 30 k-points, bands at 8 k-points): 41 s on 32 vCPUs (AMD EPYC).", "r²SCAN single point with independent-particle optics, 2 runs (21 atoms, 48 k-points): 25 s (1 k-point for the optics, 87 empty bands) and 11 min (134 empty bands) on 16 vCPUs (AMD EPYC).", "Together these used 3.4 vCPU-hours."]}}